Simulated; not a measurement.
{"formula": "FePt3Al", "space_group": "C2/c", "property": "Bader charges", "method": {"name": "r²SCAN, with Bader's analysis of the density", "program": "our DFT code", "known_error": "In our tests on over 100 crystals, our DFT code's and VASP's mean charges of an element differed by 0.01 e in the median, and by about 0.3 e at most, in perchlorates, where our DFT code's match a calculation with all the electrons."}, "notes": ["Sites are numbered by element in the order of the structure's list, and are given only where an element's atoms differ by 0.05 e or more.", "A Bader charge is not an oxidation state: in a salt it's usually smaller, and in an alloy it also counts how the atoms share the space.", "Our own script averages the atoms' charges, and gives any maximum of the density on a bond between two like atoms of a non-metal or metalloid to those atoms.", "Electrons between the atoms, as in an electride, count as an atom's unless the density has a maximum there.", "The values leave out spin–orbit coupling.", "The remaining notes are on the crystal's structure and ground state.", "r²SCAN puts the magnetic metals Cr, Fe and Co too low in energy beside many of their compounds, so one that has been made can seem unstable, most of all where that element is among its competing phases.", "r²SCAN can give a metal moments that are too large, or that the real one lacks, and can choose the wrong order."], "structure": {"cell": {"a": 4.472, "b": 14.823, "c": 4.471, "beta": 102.26}, "sites": [["Fe", "4e", 0, 0.1467, 0.25], ["Pt", "4e", 0, 0.5619, 0.25], ["Pt", "4e", 0, 0.7507, 0.25], ["Pt", "4e", 0, 0.9407, 0.25], ["Al", "4e", 0, 0.3521, 0.25]], "relaxed_in": "r²SCAN", "starting_structure": "a calculated one from the Alexandria database"}, "values": {"mean_charges_e": {"Fe": 0.9, "Pt": -1.02, "Al": 2.16}, "charges_of_unlike_sites_e": {"Pt1": -0.91, "Pt2": -1.27, "Pt3": -0.88}, "mean_basin_volumes_Å3": {"Fe": 9.7, "Pt": 19.2, "Al": 5.0}}, "ground_state": {"method": "r²SCAN", "program": "our DFT code", "energy_above_hull_meV_per_atom": 52, "magnetic_order": "ferromagnetic"}, "run_times": {"this_property": ["Our DFT code, r²SCAN single point with Bader charges (10 atoms, 675 k-points, spin-polarised): 55 s on 16 vCPUs (AMD EPYC)."]}}